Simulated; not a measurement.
{"formula": "Ge2ICl3", "space_group": "C2/m", "property": "relaxed structure and formation energy", "method": {"name": "r²SCAN+rVV10", "program": "dft", "known_error": "On crystals of molecules or chains in our tests, it missed measured formation enthalpies by 0.07 eV per atom and volumes by 3% on average. Its competing phases and elements may have used any of our builds. Put on one zero, their energies agreed within 0.13 meV per atom in nine of ten, but about one magnetic run in fifty ended in another state."}, "notes": ["The values with spin–orbit coupling rest on a further run, with no atom moved. All the others leave it out.", "The hull is built from a list of measured and predicted phases of these elements, in the same method. Most of those were relaxed by a learned potential and then loosely by DFT, which in a few left the potential's cell as it was.", "A label such as Ge1 counts that element's sites, in the structure's order.", "Our list of phases has no other structure of this formula, so none was compared.", "The gap of a halide in r²SCAN+rVV10 is typically 25 to 35% too narrow, by our tests."], "caution": "Some of these results are doubtful; see the notes after them.", "values": {"formation_energy_eV_per_atom": -0.737, "energy_above_hull_meV_per_atom": 62, "cohesive_energy_eV_per_atom": 2.99, "band_gap_eV": 2.55, "gap_is_direct": false, "least_direct_gap_eV": 2.61, "density_g_per_cm3": 3.49, "volume_Å3_per_atom": 29.99, "magnetic_order": "none", "formation_energy_with_spin_orbit_eV_per_atom": -0.732, "band_gap_with_spin_orbit_eV": 2.46, "least_direct_gap_with_spin_orbit_eV": 2.5, "dimensions_of_bonding": 1, "is_polar": false, "nearest_neighbours_Å": {"Ge–Cl": 2.34, "Ge–I": 2.85}, "neighbours": {"Ge1": "3 Cl (1 at 2.34 and 2 at 2.91 Å) and 2 I at 2.85 Å", "Ge2": "5 Cl (1 at 2.38, 2 at 2.56 and 2 at 2.92 Å) and 1 I at 3.42 Å", "I": "3 Ge (2 at 2.85 and 1 at 3.42 Å, the nearest two 88° apart)", "Cl1": "3 Ge (1 at 2.38 and 2 at 2.92 Å)", "Cl2": "3 Ge (1 at 2.34 and 2 at 2.91 Å)", "Cl3": "2 Ge at 2.56 Å (101° apart)"}, "shortest_distances_of_other_pairs_Å": {"Ge–Ge": 3.92}, "lowest_mixture_of_other_formulas": [{"formula": "GeCl4", "space_group": "P2_1/c", "share_of_atoms": 0.625, "formation_energy_eV_per_atom": -1.155, "structure_is_from": "the Materials Project"}, {"formula": "GeI2", "space_group": "R-3m", "share_of_atoms": 0.25, "formation_energy_eV_per_atom": -0.307, "structure_is_from": "the Materials Project"}, {"formula": "Ge", "share_of_atoms": 0.125}], "energy_above_that_mixture_meV_per_atom": 62}, "structure": {"cell": {"a": 17.496, "b": 3.964, "c": 15.041, "beta": 136.38}, "sites": [["Ge", "4i", 0.2556, 0, 0.3893], ["Ge", "4i", 0.2208, 0, 0.8654], ["I", "4i", 0.3765, 0, 0.8069], ["Cl", "4i", 0.1316, 0, 0.9312], ["Cl", "4i", 0.1336, 0, 0.4074], ["Cl", "4i", 0.3924, 0, 0.2881]], "relaxed_in": "r²SCAN+rVV10", "before_relaxation": {"source": "a calculated one from the Alexandria database", "space_group": "C2/m", "cell": {"a": 17.934, "b": 4.035, "c": 14.772, "beta": 125.49}, "sites": [["Ge", "4i", 0.2321, 0, 0.373], ["Ge", "4i", 0.2465, 0, 0.8826], ["I", "4i", 0.3867, 0, 0.7866], ["Cl", "4i", 0.1478, 0, 0.9444], ["Cl", "4i", 0.1515, 0, 0.4571], ["Cl", "4i", 0.3388, 0, 0.2482]]}}, "notes_on_the_results": {"notes": ["DFT reaches this structure both by itself and after a learned potential has taken the relaxation's first steps. No distortion of lower symmetry was looked for, except any that an order of spins or orbitals brings, so the crystal may be unstable against one.", "The crystal's relaxation moved far from the starting structure.", "Through its 2 I and 3 Cl, Ge1 shares edges with 4 Ge, and corners with 2 Ge (Ge–I–Ge 94°). Through its 1 I and 5 Cl, Ge2 shares edges with 4 Ge, and corners with 2 Ge (Ge–I–Ge 94°).", "The strongest bonds, judged by their lengths, form chains, and the shortest contact between those is Ge–Cl at 2.91 Å.", "The formation energy is relative to diamond Ge, solid I₂ and Cl₂ molecules.", "No moments survive from a start with parallel spins.", "The band gap is indirect, from a point near k = (0.25, 0.1, −0.58) to the zone-boundary point k = (1, 0, −1). The least direct gap lies at the zone-boundary point k = (1, 0, −1). Here k is in the reciprocal axes of the conventional cell."]}, "run_times": {"relaxation_and_ground_state": ["The learned potential PET-MAD, first guess at the structure, which DFT may not use (12 atoms): 9 s on 4 vCPUs (AMD EPYC).", "r²SCAN+rVV10 single point, 2 runs (12 atoms, 24 k-points): 6 s and 17 s (spin-polarised) on 4 vCPUs (Intel Xeon).", "r²SCAN+rVV10 single point (12 atoms, 36 k-points, spin-polarised): 8 s on 16 vCPUs (Intel Xeon).", "r²SCAN+rVV10 relaxation, 5 runs (12 atoms): from 8 s (24 k-points, 7 steps) to 18 s (120 k-points, 2 steps) on 16 vCPUs (Intel Xeon), summing to 64 s.", "r²SCAN+rVV10 single point with band energies (12 atoms, 36 k-points, bands at 61 k-points): 7 s on 16 vCPUs (Intel Xeon).", "r²SCAN+rVV10 single point with band energies (12 atoms, 36 k-points, bands at 20 k-points): 12 s on 4 vCPUs (Intel Xeon).", "r²SCAN+rVV10+SOC single point with band energies (12 atoms, 24 k-points, bands at 10 k-points): 10 s on 16 vCPUs (Intel Xeon).", "Together these used 27 vCPU-minutes."]}}